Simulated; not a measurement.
{"formula": "C26H30O19", "space_group": "C2", "property": "electric field gradients and quadrupole couplings", "method": {"name": "r²SCAN+rVV10", "program": "dft", "known_error": "In our tests on 74 crystals, 83 quadrupole couplings of various elements lay typically 10% from the measured ones, and within 25% four times in five, though small ones can be far off."}, "notes": ["The gradients are for atoms at rest. Vzz is the tensor's principal value of largest size. A coupling is the size of eQVzz/h, for the isotope's tabulated quadrupole moment Q (Stone, IAEA, INDC(NDS)-0833, 2021). A site's number counts its element's sites in the structure's order.", "Our tests had no ²H. Where water or a CH₃, NH₃ or NH₄ group turns, a measured coupling is an average, and can be far smaller.", "The remaining notes are on the crystal's structure and ground state.", "In a crystal of molecules, the gap in r²SCAN+rVV10 was typically 35 to 45% narrower than by G₀W₀ in our tests."], "caution": "Some of these results are doubtful; see the notes after them.", "structure": {"cell": {"a": 8.016, "b": 11.472, "c": 13.734, "beta": 96.15}, "sites": [["C", "4c", 0.011, 0, 0.2809], ["C", "4c", 0.0102, 0.7991, 0.3421], ["C", "4c", 0.0189, 0.8748, 0.2528], ["C", "4c", 0.0316, 0.2351, 0.3365], ["C", "4c", 0.0329, 0.672, 0.3169], ["C", "4c", 0.0481, 0.2023, 0.7556], ["C", "4c", 0.0564, 0.0851, 0.7836], ["C", "4c", 0.0884, 0.0329, 0.3734], ["C", "4c", 0.084, 0.6386, 0.7744], ["C", "4c", 0.0999, 0.1505, 0.401], ["C", "4c", 0.0939, 0.7296, 0.8559], ["C", "4c", 0.1661, 0.9441, 0.4398], ["C", "4c", 0.2413, 0.7065, 0.9315], ["H", "4c", 0.0045, 0.4915, 0.9413], ["H", "4c", 0.0233, 0.73, 0.1092], ["H", "4c", 0.0278, 0.4708, 0.7671], ["H", "4c", 0.0926, 0.5776, 0.4353], ["H", "4c", 0.1108, 0.8122, 0.6292], ["H", "4c", 0.1108, 0.3745, 0.4104], ["H", "4c", 0.1366, 0.8577, 0.2207], ["H", "4c", 0.1632, 0.6588, 0.3012], ["H", "4c", 0.1423, 0.9781, 0.8813], ["H", "4c", 0.1635, 0.2601, 0.8798], ["H", "4c", 0.1638, 0.175, 0.4715], ["H", "4c", 0.1426, 0.2093, 0.1036], ["H", "4c", 0.1704, 0.3505, 0.0035], ["H", "4c", 0.2095, 0.6273, 0.7508], ["H", "4c", 0.2303, 0.6199, 0.9628], ["O", "2a", 0, 0.4435, 0], ["O", "4c", 0.0077, 0.5984, 0.6072], ["O", "4c", 0.0334, 0.3509, 0.3533], ["O", "4c", 0.0304, 0.533, 0.8155], ["O", "4c", 0.1108, 0.2877, 0.8149], ["O", "4c", 0.1193, 0.8432, 0.8166], ["O", "4c", 0.1286, 0.0628, 0.8757], ["O", "4c", 0.1408, 0.8307, 0.4184], ["O", "4c", 0.2447, 0.4658, 0.484], ["O", "4c", 0.2522, 0.2897, 0.9913]], "relaxed_in": "r²SCAN+rVV10", "starting_structure": "a measured one from the Crystallography Open Database"}, "values": {"sites": {"C1": {"Vzz_1e21_V_per_m2": 1.38, "asymmetry": 0.46}, "C2": {"Vzz_1e21_V_per_m2": 4.69, "asymmetry": 0.13}, "C3": {"Vzz_1e21_V_per_m2": 3.82, "asymmetry": 0.2}, "C4": {"Vzz_1e21_V_per_m2": -2.87, "asymmetry": 0.29}, "C5": {"Vzz_1e21_V_per_m2": 2.87, "asymmetry": 0.17}, "C6": {"Vzz_1e21_V_per_m2": -2.84, "asymmetry": 0.42}, "C7": {"Vzz_1e21_V_per_m2": -2.66, "asymmetry": 0.56}, "C8": {"Vzz_1e21_V_per_m2": -1.19, "asymmetry": 0.7}, "C9": {"Vzz_1e21_V_per_m2": 3.57, "asymmetry": 0.2}, "C10": {"Vzz_1e21_V_per_m2": 1.88, "asymmetry": 0.18}, "C11": {"Vzz_1e21_V_per_m2": 4.09, "asymmetry": 0.14}, "C12": {"Vzz_1e21_V_per_m2": -3.46, "asymmetry": 0.85}, "C13": {"Vzz_1e21_V_per_m2": 3.87, "asymmetry": 0.3}, "H1": {"Vzz_1e21_V_per_m2": 3.45, "asymmetry": 0.11, "isotope": "2H", "quadrupole_coupling_size_MHz": 0.239, "highest_NQR_line_MHz": 0.185}, "H2": {"Vzz_1e21_V_per_m2": 2.51, "asymmetry": 0.07, "isotope": "2H", "quadrupole_coupling_size_MHz": 0.173, "highest_NQR_line_MHz": 0.133}, "H3": {"Vzz_1e21_V_per_m2": 3.81, "asymmetry": 0.14, "isotope": "2H", "quadrupole_coupling_size_MHz": 0.263, "highest_NQR_line_MHz": 0.207}, "H4": {"Vzz_1e21_V_per_m2": 3.8, "asymmetry": 0.16, "isotope": "2H", "quadrupole_coupling_size_MHz": 0.263, "highest_NQR_line_MHz": 0.207}, "H5": {"Vzz_1e21_V_per_m2": 2.6, "asymmetry": 0.07, "isotope": "2H", "quadrupole_coupling_size_MHz": 0.179, "highest_NQR_line_MHz": 0.138}, "H6": {"Vzz_1e21_V_per_m2": 3.23, "asymmetry": 0.14, "isotope": "2H", "quadrupole_coupling_size_MHz": 0.223, "highest_NQR_line_MHz": 0.175}, "H7": {"Vzz_1e21_V_per_m2": 2.42, "asymmetry": 0.06, "isotope": "2H", "quadrupole_coupling_size_MHz": 0.167, "highest_NQR_line_MHz": 0.128}, "H8": {"Vzz_1e21_V_per_m2": 2.56, "asymmetry": 0.06, "isotope": "2H", "quadrupole_coupling_size_MHz": 0.177, "highest_NQR_line_MHz": 0.135}, "H9": {"Vzz_1e21_V_per_m2": 3.45, "asymmetry": 0.16, "isotope": "2H", "quadrupole_coupling_size_MHz": 0.238, "highest_NQR_line_MHz": 0.188}, "H10": {"Vzz_1e21_V_per_m2": 2.78, "asymmetry": 0.12, "isotope": "2H", "quadrupole_coupling_size_MHz": 0.192, "highest_NQR_line_MHz": 0.15}, "H11": {"Vzz_1e21_V_per_m2": 2.87, "asymmetry": 0.08, "isotope": "2H", "quadrupole_coupling_size_MHz": 0.198, "highest_NQR_line_MHz": 0.153}, "H12": {"Vzz_1e21_V_per_m2": 2.69, "asymmetry": 0.09, "isotope": "2H", "quadrupole_coupling_size_MHz": 0.186, "highest_NQR_line_MHz": 0.143}, "H13": {"Vzz_1e21_V_per_m2": 3.18, "asymmetry": 0.17, "isotope": "2H", "quadrupole_coupling_size_MHz": 0.219, "highest_NQR_line_MHz": 0.174}, "H14": {"Vzz_1e21_V_per_m2": 2.56, "asymmetry": 0.04, "isotope": "2H", "quadrupole_coupling_size_MHz": 0.177, "highest_NQR_line_MHz": 0.135}, "H15": {"Vzz_1e21_V_per_m2": 2.72, "asymmetry": 0.06, "isotope": "2H", "quadrupole_coupling_size_MHz": 0.188, "highest_NQR_line_MHz": 0.144}, "O1": {"Vzz_1e21_V_per_m2": -12.2, "asymmetry": 0.96, "Vzz_axis": "at 90° to the line to its nearest atom, an H", "isotope": "17O", "quadrupole_coupling_size_MHz": 7.56, "highest_NQR_line_MHz": 2.01}, "O2": {"Vzz_1e21_V_per_m2": -16.8, "asymmetry": 0.98, "isotope": "17O", "quadrupole_coupling_size_MHz": 10.4, "highest_NQR_line_MHz": 2.76}, "O3": {"Vzz_1e21_V_per_m2": 15.3, "asymmetry": 0.68, "Vzz_axis": "at 44° to the line to its nearest atom, an H", "isotope": "17O", "quadrupole_coupling_size_MHz": 9.46, "highest_NQR_line_MHz": 2.64}, "O4": {"Vzz_1e21_V_per_m2": -17.8, "asymmetry": 0.8, "Vzz_axis": "at 89° to the line to its nearest atom, an H", "isotope": "17O", "quadrupole_coupling_size_MHz": 11.0, "highest_NQR_line_MHz": 3.01}, "O5": {"Vzz_1e21_V_per_m2": 14.5, "asymmetry": 0.49, "Vzz_axis": "at 45° to the line to its nearest atom, an H", "isotope": "17O", "quadrupole_coupling_size_MHz": 8.96, "highest_NQR_line_MHz": 2.58}, "O6": {"Vzz_1e21_V_per_m2": -18.3, "asymmetry": 0.87, "Vzz_axis": "at 88° to its shortest bond (to C)", "isotope": "17O", "quadrupole_coupling_size_MHz": 11.3, "highest_NQR_line_MHz": 3.06}, "O7": {"Vzz_1e21_V_per_m2": 15.2, "asymmetry": 0.8, "Vzz_axis": "at 49° to the line to its nearest atom, an H", "isotope": "17O", "quadrupole_coupling_size_MHz": 9.41, "highest_NQR_line_MHz": 2.57}, "O8": {"Vzz_1e21_V_per_m2": 15.8, "asymmetry": 0.54, "Vzz_axis": "at 31° to its shortest bond (to C)", "isotope": "17O", "quadrupole_coupling_size_MHz": 9.75, "highest_NQR_line_MHz": 2.78}, "O9": {"Vzz_1e21_V_per_m2": -12.9, "asymmetry": 0.41, "Vzz_axis": "at 89° to its shortest bond (to C)", "isotope": "17O", "quadrupole_coupling_size_MHz": 7.97, "highest_NQR_line_MHz": 2.32}, "O10": {"Vzz_1e21_V_per_m2": 15.3, "asymmetry": 0.96, "Vzz_axis": "at 49° to the line to its nearest atom, an H", "isotope": "17O", "quadrupole_coupling_size_MHz": 9.47, "highest_NQR_line_MHz": 2.52}}}, "ground_state": {"method": "r²SCAN+rVV10", "program": "dft", "energy_above_hull_meV_per_atom": 209, "magnetic_order": "none"}, "notes_on_the_results": {"notes": ["By Löwdin's projections, O2's p orbital along the axis of Vzz holds 1.91 electrons, and the two across it 1.50 each on average; O4's p orbital along the axis of Vzz holds 1.94 electrons, and the two across it 1.49 each on average; O6's p orbital along the axis of Vzz holds 1.88 electrons, and the two across it 1.43 each on average. These counts move charge from anions to cations, so they compare only between sites with like neighbours, and to about 0.03 electron. In our tests such counts followed large changes of a gradient, but not always those of about 10%.", "Where the asymmetry is near 1, Vzz's sign and axis say little.", "The remaining notes are on the crystal's structure and ground state.", "Its volume ends 5% smaller than in the measured structure from which it began. The calculation leaves out thermal and zero-point expansion."]}, "run_times": {"this_property": ["r²SCAN+rVV10 single point with electric field gradients (75 atoms, 72 k-points): 20 s on 16 vCPUs (AMD EPYC).", "r²SCAN+rVV10 single point (75 atoms, 72 k-points): 35 s on 16 vCPUs (AMD EPYC).", "Together these used 15 vCPU-minutes."]}}